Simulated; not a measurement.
{"guest": "Pd", "face": "tetragonal MoSi₂(110)", "about": "Pd in place of Mo, from the face inwards. That bears on whether it gathers at the face of a growing film of MoSi2, or is buried in it. The face was cut from the crystal with a = 3.22, c = 7.87 Å, with Mo and Si outermost.", "method": "Plane-wave PAW DFT in VASP 6.6.1, with its usual datasets at 450 eV. rev-vdW-DF2 made the structures, from the proposals of the learned potential PET-MAD. RPBE, BEEF-vdW and r²SCAN+rVV10 are single points on those, with all lengths scaled to each one's own lattice. The face is an ideal one, in a small cell with no other defect, and energies are electronic unless they say otherwise. The slab is Mo18Si36, 11.4 Å thick with its lowest 18 atoms held, in a cell of 0.54 nm² by 24.9 Å. Its k-mesh is 3×3 for structures and 5×5 for energies, which are extrapolated from a Gaussian smearing of 0.2 eV, and have a dipole correction. The slab's runs have no spin, and each state was tested for a magnet from one start in rev-vdW-DF2. Against rev-vdW-DF2's, lengths are +0.5% in RPBE, +0.0% in BEEF-vdW, -0.5% in r²SCAN+rVV10. The guest is counted from solid Pd, and the atom that it replaces from solid Mo, which needn't be in equilibrium with this compound.", "search": "One Mo atom was replaced in each of 3 of its planes. At each site, PET-MAD relaxed 32 starts up to 1.5 Å off the site, and DFT the lowest one or two that stayed within 2.4 Å of it and left the other atoms on theirs. Any structure in which whole planes of the film had slid was set aside, even if lower, since these values are for the unfaulted film. The guest may be lower between the atoms, on top of the face, or where a neighbour has filled the site, none of which is sought here, and nor is any barrier.", "known_errors": ["Our check against measurements, mostly quoted ones, had only lone atoms in pure metals, with no halogen and only two on a lattice site. It added the interstitials' zero-point energies. For the deepest H's energy against the enthalpy of solution in the bulk, in 14 cases (H), rev-vdW-DF2 was off by a mean 0.11 eV (24% of their mean size), and by 21% in the changes between them, which met our mark. The first figure is 42% in RPBE, 52% in BEEF-vdW and 23% in r²SCAN+rVV10. For the face's state against the deepest, beside the enthalpy of segregation, in 15 cases (C, S, Si and H), rev-vdW-DF2 was off by a mean 0.29 eV (23% of their mean size), and by 56% in the changes between them, which missed our mark. The first figure is 25% in RPBE, 25% in BEEF-vdW and 30% in r²SCAN+rVV10. Those on a lattice site were off by 0.70 eV (50%) and 0.75 eV (79%), against measurements that we had marked beforehand as weak.", "In random samples, the differences between a case's states and tops moved by a mean 0.01 eV (1% of their mean size) and at most 0.10 eV, in 174 cases, with two more k-points each way in rev-vdW-DF2. Lone atoms' formation energies then moved by a mean 0.01 eV (1% of their mean size) and at most 0.14 eV, in 171 cases. The Bader charges' grid wasn't tested.", "Our DFT code, a second code with its own datasets, differed on the energies between states and tops by a mean 0.02 eV (1% of their mean size) and at most 0.14 eV, in 122 cases, and in r²SCAN+rVV10 by a mean 0.02 eV (1% of their mean size) and at most 0.15 eV, in 122 cases. It didn't repeat the formation energies.", "On lattice sites, a larger slab moved those differences in rev-vdW-DF2 by a mean 0.11 eV (13% of their mean size) and at most 0.53 eV, in 18 cases, and the formation energies by a mean 0.09 eV (5% of their mean size) and at most 0.59 eV, in 20 cases.", "Between the atoms, a larger slab moved those differences in rev-vdW-DF2 by a mean 0.08 eV (4% of their mean size) and at most 0.37 eV, in 9 cases, and the formation energies by a mean 0.05 eV (4% of their mean size) and at most 0.20 eV, in 9 cases.", "With three times the starts, on the same potential, 1 of 119 states and 1 of 15 tops were new or over 0.05 eV lower."], "sites": [{"site_under_the_outermost_atoms_Å": 0.1, "the_guest_lies": "in the site", "formation_energy_eV": {"rev-vdW-DF2": -0.95, "RPBE": -0.8, "BEEF-vdW": -0.72, "r²SCAN+rVV10": -0.87, "range": "0.23 eV, 28% of their mean size", "signs": "agree"}, "energy_over_that_at_4.6_Å_eV": {"rev-vdW-DF2": -2.94, "RPBE": -2.86, "BEEF-vdW": -2.92, "r²SCAN+rVV10": -3.23, "range": "0.37 eV, 12% of their mean size", "signs": "agree"}, "in_rev-vdW-DF2": {"move_off_the_site_Å": 0.17, "height_over_the_clean_face's_outermost_atoms_Å": -0.27, "nearest_neighbours_Å": {"Si": [2.46, 2.46, 2.64, 2.64, 2.64, 2.64, 2.7, 2.7]}, "bader_charge_e": -0.78, "largest_move_of_a_film_atom_Å": 0.11, "it_and_its_neighbours_Å": "Pd 0.00 0.00 -0.27; Si 0.66 -1.15 -2.35; Si -0.66 1.15 -2.35; Si -1.33 -2.25 0.04; Si -2.62 -0.03 0.04; Si 2.62 0.03 0.04; Si 1.33 2.25 0.04; Si 1.34 -2.32 0.10; Si -1.34 2.32 0.10"}}, {"site_under_the_outermost_atoms_Å": 2.3, "the_guest_lies": "in the site", "formation_energy_eV": {"rev-vdW-DF2": 1.6, "RPBE": 1.73, "BEEF-vdW": 1.87, "r²SCAN+rVV10": 2.0, "range": "0.40 eV, 22% of their mean size", "signs": "agree"}, "energy_over_that_at_4.6_Å_eV": {"rev-vdW-DF2": -0.39, "RPBE": -0.33, "BEEF-vdW": -0.33, "r²SCAN+rVV10": -0.36, "range": "0.06 eV, 17% of their mean size", "signs": "agree"}, "in_rev-vdW-DF2": {"move_off_the_site_Å": 0.01, "height_over_the_clean_face's_outermost_atoms_Å": -2.32, "nearest_neighbours_Å": {"Si": [2.61, 2.62, 2.66, 2.66, 2.66, 2.66, 2.66, 2.66, 2.83, 2.84], "Mo": [3.13, 3.13]}, "bader_charge_e": -0.6, "largest_move_of_a_film_atom_Å": 0.21, "it_and_its_neighbours_Å": "Pd 0.00 0.00 -2.32; Si -0.65 1.13 -4.58; Si 0.65 -1.13 -4.58; Si 1.36 2.28 -2.24; Si 2.65 0.03 -2.24; Si -2.66 -0.03 -2.24; Si -1.36 -2.28 -2.24; Si -1.33 2.30 -2.22; Si 1.33 -2.31 -2.22; Si -0.65 1.12 0.20; Si 0.65 -1.13 0.20; Mo 1.94 1.12 -0.13; Mo -1.94 -1.12 -0.13"}}, {"site_under_the_outermost_atoms_Å": 4.6, "the_guest_lies": "in the site", "formation_energy_eV": {"rev-vdW-DF2": 1.99, "RPBE": 2.06, "BEEF-vdW": 2.21, "r²SCAN+rVV10": 2.36, "range": "0.37 eV, 17% of their mean size", "signs": "agree"}, "in_rev-vdW-DF2": {"move_off_the_site_Å": 0.05, "height_over_the_clean_face's_outermost_atoms_Å": -4.51, "nearest_neighbours_Å": {"Si": [2.64, 2.64, 2.65, 2.65, 2.67, 2.67, 2.68, 2.68, 2.69, 2.69], "Mo": [3.18, 3.18]}, "bader_charge_e": -0.61, "largest_move_of_a_film_atom_Å": 0.1, "it_and_its_neighbours_Å": "Pd 0.00 0.00 -4.51; Si -1.35 -2.28 -4.53; Si -2.64 -0.03 -4.53; Si 2.65 0.03 -4.53; Si 1.35 2.28 -4.53; Si -1.33 2.31 -4.53; Si 1.34 -2.31 -4.53; Si -0.65 1.12 -6.85; Si 0.65 -1.12 -6.85; Si -0.66 1.14 -2.16; Si 0.66 -1.14 -2.16; Mo -1.98 -1.14 -2.29; Mo 1.98 1.14 -2.29"}}], "run_times": ["rev-vdW-DF2 single points on a crystal at several volumes in VASP, 3 runs (1 to 3 atoms): 353 to 444 s each on 16 vCPUs (AMD EPYC).", "RPBE single points on a crystal at several volumes in VASP, 3 runs (1 to 3 atoms): 25 to 72 s each on 16 vCPUs (AMD EPYC).", "BEEF-vdW single points on a crystal at several volumes in VASP, 3 runs (1 to 3 atoms): 225 to 454 s each on 16 vCPUs (AMD EPYC, Intel Xeon).", "r²SCAN+rVV10 single points on a crystal at several volumes in VASP, 3 runs (1 to 3 atoms): 84 to 568 s each on 16 vCPUs (AMD EPYC).", "a search with the learned potential PET-MAD, 4 runs (54 atoms): 49 to 57 s each on 16 vCPUs (AMD EPYC).", "rev-vdW-DF2 relaxation of a slab in VASP, with the learned potential PET-MAD choosing the steps, 5 runs (54 atoms): 307 to 585 s each on 16 vCPUs (AMD EPYC, Intel Xeon).", "rev-vdW-DF2 single point on a slab in VASP, with Bader's charges by critic2, 4 runs (54 atoms): 416 to 609 s each on 16 vCPUs (AMD EPYC, Intel Xeon).", "RPBE, BEEF-vdW and r²SCAN+rVV10 single points on a slab in VASP, 4 runs (54 atoms): 2,148 to 2,973 s each on 16 vCPUs (AMD EPYC, Intel Xeon).", "rev-vdW-DF2 test for spin in VASP, 4 runs (54 atoms): 885 to 5,897 s each on 16 vCPUs (AMD EPYC, Intel Xeon)."]}